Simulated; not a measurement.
{"formula": "Co6NiPt5", "space_group": "Immm", "property": "electric field gradients and quadrupole couplings", "method": {"name": "r²SCAN", "program": "our DFT code", "known_error": "In our tests on 74 crystals, none a known magnet or with a U, 83 quadrupole couplings lay typically 10% from the measured ones, but small ones can be far off, and in four salts with nearly degenerate d orbitals Fe's Mössbauer splittings were mostly 1.6 to 3 times too large."}, "notes": ["The gradients are for atoms at rest. Vzz is the tensor's principal value of largest size. A coupling is the size of eQVzz/h, for the isotope's tabulated quadrupole moment Q (Stone, IAEA, INDC(NDS)-0833, 2021). A site's number counts its element's sites in the structure's order. The gradients are calculated with harder PAW data than usual, which can change the gradients at elements other than Pt by about a tenth.", "Spin–orbit coupling is left out, which can move the gradients at and beside Pt. In our tests it moved some heavy elements' by next to nothing, and Bi's in Bi₂Se₃ by over half.", "The gradient at Ni is less sure than the known error says. In our repeats of gradients over 0.3 × 10²¹ V/m² that passed our other checks, our DFT code's and VASP's sizes differed by over a quarter at 17 of 48 sites of Ni and 12 of 44 of Ir, against 4% of all others.", "The gradients are those of the magnetic state, whose order, uneven filling of the orbitals or slight distortion can give a site a gradient or an asymmetry that the structure's symmetry forbids. Where it makes a site's atoms differ, the largest is given. An NQR line leaves out the hyperfine field of that order, which would split it.", "The remaining notes are on the crystal's structure and ground state.", "r²SCAN puts the magnetic metals Cr, Fe and Co too low in energy beside many of their compounds, so one that has been made can seem unstable, most of all where that element is among its competing phases.", "r²SCAN can give a metal moments that are too large, or that the real one lacks, and can choose the wrong order."], "caution": "Some of these results are doubtful; see the notes after them.", "structure": {"cell": {"a": 3.714, "b": 7.465, "c": 11.208}, "sites": [["Co", "4g", 0, 0.247, 0], ["Co", "8l", 0, 0.2522, 0.3371], ["Ni", "2b", 0, 0.5, 0.5], ["Pt", "2c", 0.5, 0.5, 0], ["Pt", "4i", 0, 0, 0.1582], ["Pt", "4j", 0.5, 0, 0.3304]], "relaxed_in": "r²SCAN", "starting_structure": "a calculated one from the Alexandria database"}, "values": {"sites": {"Co1": {"Vzz_1e21_V_per_m2": -2.72, "asymmetry": 0.43, "isotope": "59Co", "quadrupole_coupling_size_MHz": 27.6, "highest_NQR_line_MHz": 5.8}, "Co2": {"Vzz_1e21_V_per_m2": -5.71, "asymmetry": 0.05, "isotope": "59Co", "quadrupole_coupling_size_MHz": 57.9, "highest_NQR_line_MHz": 12.4}, "Ni": {"Vzz_1e21_V_per_m2": -1.04, "asymmetry": 0.87, "isotope": "61Ni", "quadrupole_coupling_size_MHz": 4.06, "highest_NQR_line_MHz": 2.27}}}, "ground_state": {"method": "r²SCAN", "program": "our DFT code", "energy_above_hull_meV_per_atom": 19, "magnetic_order": "ferromagnetic"}, "notes_on_the_results": {"notes": ["By Löwdin's projections, Pt1's d orbitals hold 9.02 electrons, and dxy + dx²−y² − (dxz + dyz)/2 − dz² is −0.05, with z along the axis of Vzz; Pt2's d orbitals hold 9.05 electrons, and dxy + dx²−y² − (dxz + dyz)/2 − dz² is −0.03, with z along the axis of Vzz; Pt3's d orbitals hold 9.03 electrons, and dxy + dx²−y² − (dxz + dyz)/2 − dz² is −0.05, with z along the axis of Vzz. These counts move charge from anions to cations, so they compare only between sites with like neighbours, and to about 0.03 electron. A positive imbalance makes Vzz more positive, but uneven p orbitals, which aren't counted, often outweigh it.", "The gradient at Pt1, Pt2 and Pt3 is what is left of large parts that cancel. In our repeats of gradients over 0.3 × 10²¹ V/m² that passed our other checks, our DFT code's and VASP's sizes differed by over a quarter at 3 of 36 sites of Pd and 12 of 55 of Pt.", "At Co1, Co2 and Ni, a coarser mesh of k-points may change the gradient by up to a quarter, or by 0.04 × 10²¹ V/m² where it is small.", "Where the asymmetry is near 1, Vzz's sign and axis say little."]}, "run_times": {"this_property": ["Our DFT code, r²SCAN single point with electric field gradients, 2 runs (12 atoms, spin-polarised, 800 eV cutoff): 2.4 min (675 k-points) and 4.2 min (1,152 k-points) on 16 vCPUs (AMD EPYC).", "Our DFT code, r²SCAN single point (12 atoms, 675 k-points, spin-polarised): 94 s on 16 vCPUs (AMD EPYC).", "Together these used 2.2 vCPU-hours."]}}